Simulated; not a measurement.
{"formula": "C11H11NO3S2", "space_group": "P-1", "property": "effective masses", "method": {"name": "r²SCAN+rVV10 without spin–orbit coupling or phonons, as the bare bands' conductivity masses, averaged over each edge's carriers at 300 K", "program": "The DFT code and BoltzTraP2 26.3.1"}, "notes": ["A carrier's mass is the harmonic mean over directions.", "The distance to the next band is the least at one k-point, among the states within 0.1 eV of the edge.", "A density-of-states mass gives the effective density of states at 300 K, and can lie under the conductivity mass where a band isn't parabolic.", "Values are capped at 50 mₑ. A heavier mass is only rough, and the interpolation's noise can make it far too light.", "Coordinates of k are in the reciprocal axes of the conventional cell."], "caution": "The crystal's structure or ground state is in some doubt; see the notes after the results.", "structure": {"cell": {"a": 7.567, "b": 8.481, "c": 9.393, "alpha": 74.31, "beta": 84.95, "gamma": 77.49}, "sites": [["C", "2i", 0.0064, 0.0223, 0.2318], ["C", "2i", -0.0048, 0.5207, 0.1904], ["C", "2i", 0.022, 0.8624, 0.2039], ["C", "2i", 0.1623, 0.9102, 0.6902], ["C", "2i", 0.1462, 0.8183, 0.5905], ["C", "2i", 0.1797, 0.7804, 0.1492], ["C", "2i", 0.3333, 0.9317, 0.7169], ["C", "2i", 0.2981, 0.7481, 0.5191], ["C", "2i", 0.4679, 0.2869, 0.9597], ["C", "2i", 0.4879, 0.8556, 0.6517], ["C", "2i", 0.467, 0.765, 0.5533], ["H", "2i", 0.039, 0.4748, 0.6955], ["H", "2i", 0.0155, 0.3918, 0.1827], ["H", "2i", 0.1106, 0.3997, 0.8831], ["H", "2i", 0.0896, 0.2016, 0.7623], ["H", "2i", 0.0131, 0.8035, 0.5693], ["H", "2i", 0.3467, 1.0039, 0.7932], ["H", "2i", 0.3535, 0.2269, 1.0034], ["H", "2i", 0.2877, 0.6796, 0.4396], ["H", "2i", 0.3785, 0.1325, 0.3248], ["H", "2i", 0.4264, 0.3953, 0.8676], ["H", "2i", 0.5186, 0.3232, 1.0486], ["O", "2i", 0.1278, 0.1055, 0.1996], ["O", "2i", 0.2231, 0.3124, 0.4782], ["O", "2i", 0.3945, 0.3729, 0.6199], ["N", "2i", 0.3729, 0.3121, 0.5194], ["S", "2i", 0.2089, 0.5785, 0.1313], ["S", "2i", 0.3676, 0.873, 0.0998]], "relaxed_in": "r²SCAN+rVV10", "starting_structure": "a measured one from the Crystallography Open Database"}, "values": {"electron_mass_mₑ": 6.6, "electron_masses_by_direction_mₑ": {"at 4° from b": 3.0, "at 14° from the normal to the bc plane": 12, "at 16° from the normal to the ab plane": 34}, "electron_density_of_states_mass_mₑ": 7.4, "effective_density_of_conduction_states_at_300_K_per_cm3": 5e+20, "conduction_bottom_at": "near k = (0.11, 0.44, 0.42)", "distance_to_the_next_conduction_band_eV": 0.09, "hole_mass_mₑ": 24, "hole_masses_by_direction_mₑ": {"at 26° from the normal to the bc plane": 12, "at 15° from [111]": 31, "at 16° from [01−1]": "over 50"}, "hole_density_of_states_mass_mₑ": 17, "effective_density_of_valence_states_at_300_K_per_cm3": 1.7e+21, "valence_top_at": "near k = (−0.03, 0.26, 0.26)", "distance_to_the_next_valence_band_eV": 0.0}, "ground_state": {"method": "r²SCAN+rVV10", "program": "dft", "energy_above_hull_meV_per_atom": 328, "magnetic_order": "none"}, "notes_on_the_results": {"notes": ["The valence band comes within 0.02 eV of its top at a point near k = (0.11, 0.44, 0.42) too.", "Holes, whose edge lies at a point near k = (−0.03, 0.26, 0.26): 11.6 mₑ at 26° from the normal to the bc plane, 31.4 at 15° from [111] and 100 at 16° from [01−1], with a harmonic mean of 23.6. Their band comes within 0.02 eV of that edge at a point near k = (0.11, 0.44, 0.42), where the gap counts as direct. Their density-of-states mass, with all bands and valleys, is 16.6 mₑ. At the edge's own wavevector, the next band lies 0.06 eV lower. Among the states within 0.1 eV of the edge, that vertical distance falls to zero.", "The remaining notes are on the crystal's structure and ground state.", "The crystal's relaxation moved far from the starting structure.", "Its volume ends 5% smaller than in the measured structure from which it began. The calculation leaves out thermal and zero-point expansion.", "In our tests on crystals of molecules, so narrow a gap in r²SCAN+rVV10 was typically 25 to 40% narrower than HSE06's, which may itself be too narrow."], "on_the_method": {"known_error": "We have no test on crystals of molecules or on bands as narrow as its electrons' and holes', whose masses depend strongly on the functional, and whose real carriers often hop as small polarons."}}, "run_times": {"this_property": ["r²SCAN+rVV10 single point with band energies, 6 runs (56 atoms, 18 k-points): from 6 s (bands at 2 k-points) to 97 s (bands at 280 k-points) on 16 vCPUs, summing to 4.3 min.", "BoltzTraP2, band interpolation and Boltzmann transport (56 atoms, 6 bands, 318 irreducible k-points): 4 s on 4 vCPUs (Intel Xeon).", "Together these used 70 vCPU-minutes."]}}